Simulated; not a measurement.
{"formula": "RbNa2AgBr4", "space_group": "Cmcm", "property": "electric field gradients and quadrupole couplings", "method": {"name": "r²SCAN+rVV10", "program": "dft", "known_error": "In our tests on 74 crystals, 83 quadrupole couplings of various elements lay typically 10% from the measured ones, and within 25% four times in five, though small ones can be far off."}, "notes": ["The gradients are for atoms at rest. Vzz is the tensor's principal value of largest size. A coupling is the size of eQVzz/h, for the isotope's tabulated quadrupole moment Q (Stone, IAEA, INDC(NDS)-0833, 2021). A site's number counts its element's sites in the structure's order.", "The remaining notes are on the crystal's structure and ground state.", "r²SCAN+rVV10 puts Cu's and Ag's filled d levels too high, so such a compound's gap is typically 1 to 2 eV too narrow, and can close."], "caution": "Some of these results are doubtful; see the notes after them.", "structure": {"cell": {"a": 4.37, "b": 14.642, "c": 14.771}, "sites": [["Rb", "4c", 0, 0.1282, 0.25], ["Na", "8f", 0, 0.3759, 0.0528], ["Ag", "4c", 0, 0.8512, 0.25], ["Br", "4a", 0, 0, 0], ["Br", "4c", 0, 0.4544, 0.25], ["Br", "8f", 0, 0.2599, 0.6083]], "relaxed_in": "r²SCAN+rVV10", "starting_structure": "a calculated one from the Alexandria database"}, "values": {"sites": {"Rb": {"Vzz_1e21_V_per_m2": -0.55, "asymmetry": 0.54, "isotope": "87Rb", "quadrupole_coupling_size_MHz": 1.76, "highest_NQR_line_MHz": 0.924}, "Na": {"Vzz_1e21_V_per_m2": 0.37, "asymmetry": 0.33, "isotope": "23Na", "quadrupole_coupling_size_MHz": 0.941, "highest_NQR_line_MHz": 0.479}, "Ag": {"Vzz_1e21_V_per_m2": 0.87, "asymmetry": 0.19}, "Br1": {"Vzz_1e21_V_per_m2": -4.05, "asymmetry": 0.93, "Vzz_axis": "at 85° to its shortest bond (to Na)", "isotope": "79Br", "quadrupole_coupling_size_MHz": 30.2, "highest_NQR_line_MHz": 17.1}, "Br2": {"Vzz_1e21_V_per_m2": -11.2, "asymmetry": 0.95, "Vzz_axis": "along c", "isotope": "79Br", "quadrupole_coupling_size_MHz": 83.9, "highest_NQR_line_MHz": 47.9}, "Br3": {"Vzz_1e21_V_per_m2": 13.8, "asymmetry": 0.08, "Vzz_axis": "along its bonds to Ag and Na", "isotope": "79Br", "quadrupole_coupling_size_MHz": 103, "highest_NQR_line_MHz": 51.7}}}, "ground_state": {"method": "r²SCAN+rVV10", "program": "dft", "energy_above_hull_meV_per_atom": 35, "magnetic_order": "none"}, "notes_on_the_results": {"notes": ["By Löwdin's projections, Br1's p orbital along the axis of Vzz holds 1.95 electrons, and the two across it 1.91 each on average; Br2's p orbital along the axis of Vzz holds 1.93 electrons, and the two across it 1.86 each on average; Br3's p orbital along the axis of Vzz holds 1.84 electrons, and the two across it 1.93 each on average. These counts move charge from anions to cations, so they compare only between sites with like neighbours, and to about 0.03 electron. In our tests an imbalance of under 0.2 electron followed the gradient poorly.", "Where the asymmetry is near 1, Vzz's sign and axis say little."]}, "run_times": {"this_property": ["r²SCAN+rVV10 single point with electric field gradients (16 atoms, 80 k-points): 10 s on 16 vCPUs (Intel Xeon).", "r²SCAN+rVV10 single point (16 atoms, 80 k-points): 17 s on 16 vCPUs (Intel Xeon).", "Together these used 7.2 vCPU-minutes."]}}